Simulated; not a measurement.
{"formula": "CaCu10Ag", "space_group": "Pmmm", "property": "plasma frequency and Fermi velocity", "method": {"name": "r²SCAN", "program": "The DFT code and BoltzTraP2 26.3.1", "known_error": "In our tests on 28 metals, its plasma frequencies missed the measured ones by 13% in the median and were mostly too high, most of all in the magnets Fe and FeSn, at 1.7 and 2.6 times the measured."}, "notes": ["BoltzTraP2 interpolated the bands from 3808 irreducible k-points. The sums over the Fermi surface are at 300 K, without spin–orbit coupling. The plasma frequency is Drude's, unscreened. All electrons are taken to have one mean free path λ, which isn't calculated. Correlations that make electrons heavier are left out."], "structure": {"cell": {"a": 4.033, "b": 4.897, "c": 8.526}, "sites": [["Ca", "1a", 0, 0, 0], ["Cu", "1d", 0.5, 0, 0.5], ["Cu", "1f", 0.5, 0.5, 0], ["Cu", "2q", 0, 0, 0.3438], ["Cu", "2r", 0, 0.5, 0.1826], ["Cu", "4v", 0.5, 0.2512, 0.255], ["Ag", "1g", 0, 0.5, 0.5]], "relaxed_in": "r²SCAN", "starting_structure": "a calculated one from the Alexandria database"}, "values": {"plasma_frequency_eV": 5.62, "rms_fermi_velocity_1e5_m_per_s": 7.69, "resistivity_times_mean_free_path_1e-16_ohm_m2": 12.7, "lowest_plasma_frequency_eV": 5.19, "highest_plasma_frequency_eV": 6.11, "resistivity_times_mean_free_path_along_best_axis_1e-16_ohm_m2": 10.9, "resistivity_times_mean_free_path_along_worst_axis_1e-16_ohm_m2": 15.3}, "ground_state": {"method": "r²SCAN", "program": "dft", "energy_above_hull_meV_per_atom": 71, "magnetic_order": "none"}, "notes_on_the_results": {"notes": ["The plasma frequency is 6.11 eV along a, 5.52 along b and 5.19 along c, with a root mean square of 5.62. On their own k-mesh, these sums have 0.29 states per eV and atom at the Fermi level.", "The resistivity times λ is 10.9 × 10⁻¹⁶ Ω m² along a, 12.6 along b and 15.3 along c, with a harmonic mean of 12.7."]}, "run_times": {"this_property": ["r²SCAN single point with band energies, 16 runs (12 atoms, 252 k-points): from 12 s (bands at 460 k-points) to 37 s (bands at 320 k-points) on 16 vCPUs, summing to 6.3 min.", "BoltzTraP2, band interpolation and Boltzmann transport, 4 runs (12 atoms): from 6 s (7 bands, 90 irreducible k-points) to 15 s (8 bands, 1,380 irreducible k-points) on 4 vCPUs (AMD EPYC), summing to 39 s.", "BoltzTraP2, band interpolation and Boltzmann transport (12 atoms, 8 bands, 3,808 irreducible k-points): 41 s on 32 vCPUs (AMD EPYC).", "Together these used 2.1 vCPU-hours."]}}